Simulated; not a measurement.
{"formula": "Sr2ZnP2", "space_group": "Cmc2_1", "property": "Raman spectrum", "method": {"name": "harmonic modes at Γ, from force constants by displacements in r²SCAN+rVV10, and Born charges and Raman tensors by perturbation theory in r²SCAN, with Placzek's formula for a powder's areas at 532 nm and 300 K, off resonance", "program": "The DFT code, with our own scripts for the modes, their symmetries and their areas", "known_error": "In our tests on 40 insulators, half of 110 measured Raman lines were met within 1.4%, and nine in ten within 7%; the line of largest area was the one that is measured strongest in 8 of 10 crystals (whose spectra we took from memory), and no efficiency was set against a measured one."}, "notes": ["Strongest means of largest area. Widths aren't calculated, and a narrow line may stand taller.", "Only a few kinds of bond are examined in naming a mode's motion, so it may also stretch others.", "Stability away from Γ wasn't calculated.", "The remaining notes are on the crystal's structure and ground state.", "The gap in r²SCAN+rVV10 is typically 20 to 30% too narrow, by our tests."], "caution": "Some of these results are doubtful; see the notes after them.", "values": {"lines_allowed_by_symmetry": 27, "strongest_line_cm-1": 112, "strongest_line_percent_of_area": 31, "strongest_line_efficiency_1e-9_per_cm_per_sr": 860, "total_efficiency_1e-9_per_cm_per_sr": 2700, "lines": [{"frequency_cm-1": 68, "symmetry": "A1", "area_percent_of_strongest": 17, "kinetic_energy_and_motion": "Zn 82%; stretches Zn–P"}, {"frequency_cm-1": 71, "symmetry": "B2", "area_percent_of_strongest": 4, "kinetic_energy_and_motion": "Zn 62%, Sr 29%"}, {"frequency_cm-1": 87, "symmetry": "A2", "area_percent_of_strongest": 22, "kinetic_energy_and_motion": "Sr 87%"}, {"frequency_cm-1": 93, "symmetry": "A1", "area_percent_of_strongest": 17, "kinetic_energy_and_motion": "Sr 65%, Zn 27%"}, {"frequency_cm-1": 95, "symmetry": "B1", "area_percent_of_strongest": "<1", "kinetic_energy_and_motion": "Sr 94%"}, {"frequency_cm-1": 101, "symmetry": "A1", "area_percent_of_strongest": "<1", "kinetic_energy_and_motion": "Sr 81%"}, {"frequency_cm-1": 110, "symmetry": "A2", "area_percent_of_strongest": 6, "kinetic_energy_and_motion": "Sr 54%, Zn 40%"}, {"frequency_cm-1": 112, "symmetry": "A1", "area_percent_of_strongest": 100, "kinetic_energy_and_motion": "Sr 92%"}, {"frequency_cm-1": 117, "symmetry": "B2", "area_percent_of_strongest": 5, "kinetic_energy_and_motion": "Sr 70%, Zn 28%"}, {"frequency_cm-1": 137, "symmetry": "A2", "area_percent_of_strongest": 2, "kinetic_energy_and_motion": "Sr 56%, Zn 36%"}, {"frequency_cm-1": 140, "symmetry": "B1", "area_percent_of_strongest": "<1", "kinetic_energy_and_motion": "Zn 56%, Sr 29%"}, {"frequency_cm-1": 142, "symmetry": "B2", "area_percent_of_strongest": 12, "kinetic_energy_and_motion": "Sr 55%, Zn 33%"}, {"frequency_cm-1": 155, "symmetry": "B2", "area_percent_of_strongest": 8, "kinetic_energy_and_motion": "Sr 73%, Zn 18%"}, {"frequency_cm-1": 158, "symmetry": "A1", "area_percent_of_strongest": 31, "kinetic_energy_and_motion": "Sr 47%, Zn 42%"}, {"frequency_cm-1": 177, "symmetry": "B2", "area_percent_of_strongest": "<1", "kinetic_energy_and_motion": "Sr 82%"}, {"frequency_cm-1": 199, "symmetry": "B2", "area_percent_of_strongest": 1, "kinetic_energy_and_motion": "P 64%, Zn 21%; stretches Zn–P"}, {"frequency_cm-1": 210, "symmetry": "A1", "area_percent_of_strongest": 16, "kinetic_energy_and_motion": "P 84%, Sr 15%; stretches Zn–P"}, {"frequency_cm-1": 221, "symmetry": "A1", "area_percent_of_strongest": 15, "kinetic_energy_and_motion": "P 73%, Sr 17%; stretches Zn–P"}, {"frequency_cm-1": 230, "symmetry": "A2", "area_percent_of_strongest": 9, "kinetic_energy_and_motion": "P 98%"}, {"frequency_cm-1": 236, "symmetry": "B1", "area_percent_of_strongest": 2, "kinetic_energy_and_motion": "P 82%, Sr 16%"}, {"frequency_cm-1": 248, "symmetry": "A1", "area_percent_of_strongest": 3, "kinetic_energy_and_motion": "P 90%"}, {"frequency_cm-1": 253, "symmetry": "B2", "area_percent_of_strongest": "<1", "kinetic_energy_and_motion": "P 86%"}, {"frequency_cm-1": 258, "symmetry": "B1", "area_percent_of_strongest": 1, "kinetic_energy_and_motion": "P 80%, Zn 17%; stretches Zn–P"}, {"frequency_cm-1": 258, "symmetry": "A2", "area_percent_of_strongest": 1, "kinetic_energy_and_motion": "P 79%, Zn 19%; stretches Zn–P"}, {"frequency_cm-1": 264, "symmetry": "B2", "area_percent_of_strongest": 3, "kinetic_energy_and_motion": "P 91%"}, {"frequency_cm-1": 270, "symmetry": "B2", "area_percent_of_strongest": 2, "kinetic_energy_and_motion": "P 98%; stretches Zn–P"}, {"frequency_cm-1": 280, "symmetry": "A1", "area_percent_of_strongest": 39, "kinetic_energy_and_motion": "P 89%"}], "optical_modes_by_where_symmetry_allows_them": {"Raman": "5A2", "Raman and infrared": "9A1 + 4B1 + 9B2"}, "mean_electronic_permittivity": 8.26}, "structure": {"cell": {"a": 4.197, "b": 16.093, "c": 7.395}, "sites": [["Sr", "4a", 0, 0.0348, 0], ["Sr", "4a", 0, 0.2064, 0.3281], ["Zn", "4a", 0, 0.4054, 0.1412], ["P", "4a", 0, 0.165, 0.7215], ["P", "4a", 0, 0.4385, 0.7982]], "relaxed_in": "r²SCAN+rVV10", "starting_structure": "a calculated one from the Alexandria database"}, "ground_state": {"method": "r²SCAN+rVV10", "program": "dft", "energy_above_hull_meV_per_atom": 0, "magnetic_order": "none"}, "notes_on_the_results": {"notes": ["In the vibration at 112 cm⁻¹, with the largest move of an atom taken as 0.1 Å, the first-order changes of length include −0.02 to +0.06 Å for Zn–P (2.46 to 2.77 Å long, and changing most at 2.59) and −0.08 to +0.03 Å for Sr–P (2.94 to 3.15 Å long, and changing most at 2.98).", "For the three strongest lines, the sites with at least 15% of the kinetic energy are: Sr2 (51%) and Sr1 (40%) in the A1 line at 112 cm⁻¹; P1 (74%) in the A1 line at 280 cm⁻¹; Zn (42%), Sr2 (30%) and Sr1 (18%) in the A1 line at 158 cm⁻¹. An element's sites are numbered in the structure's order.", "With a least direct gap of only 1.18 eV in r²SCAN+rVV10, the Raman strengths are rough, and in our test a gap of 1.2 eV gave ZnO the wrong strongest line. They grow fast as a gap narrows, so any error in the gap shows in them, and a laser of 2.33 eV that is near the real gap, or above it, gives other strengths, by resonance.", "Polar modes are given at their transverse frequencies, with only the Raman area that is scattered within about 15 cm⁻¹ of those. Their longitudinal and oblique waves scatter at other frequencies, up to 316 cm⁻¹, and are left out of the lines, the total and the shares."]}, "run_times": {"this_property": ["r²SCAN+rVV10 finite-difference Γ-point phonons with their ground state (10 atoms, 120 k-points): 73 s on 16 vCPUs (AMD EPYC).", "r²SCAN DFPT permittivity and Born charges with their ground state (10 atoms, 120 k-points, 540-point k-mesh for the density and further k-points of its own for the field's response): 64 s on 16 vCPUs (AMD EPYC).", "r²SCAN DFPT Raman tensors and χ⁽²⁾ with their ground state (10 atoms, 108 k-points, 847-point k-mesh for the density and further k-points of its own for the field's response): 6.3 min on 16 vCPUs (AMD EPYC).", "Together these used 2.3 vCPU-hours."]}}